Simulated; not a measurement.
{"formula": "AlAs", "space_group": "F-43m", "property": "Seebeck coefficient against doping and temperature", "of": {"carriers": "holes"}, "method": {"name": "Boltzmann equation at a constant relaxation time, on HSE06's bands with spin–orbit coupling, as our own script fitted them to its levels and r²SCAN's", "program": "The DFT code and BoltzTraP2 26.3.1", "known_error": "In our only tests with gaps over 1 eV in r²SCAN, on three oxides and TiCoSb, whose gaps reach 2.2 eV, it fell short of all 14 measured coefficients, typically by a third."}, "notes": ["BoltzTraP2 interpolated the bands from 156 k-points that symmetry leaves distinct, and misses further points near the edges by about 1 meV.", "Each mass is that of one parabolic band with as many holes and the same conductivity or Seebeck coefficient.", "While one sign of carrier conducts, the coefficient depends on how the relaxation time changes with energy, and not on its length. The second set of values has scattering in proportion to the density of states, which in doped crystals missed measurements by more, nearly always falling short, and sometimes had the wrong sign.", "Doping only moves the Fermi level in the static crystal's bands, which is crude at 10²¹ per cm³. Phonon drag and polarons are left out, and whether the crystal can be so doped or so heated isn't calculated.", "The remaining notes are on the crystal's structure and ground state.", "The gap in r²SCAN is typically 20 to 30% too narrow, by our tests."], "structure": {"cell": {"a": 5.678}, "sites": [["Al", "4a", 0, 0, 0], ["As", "4c", 0.25, 0.25, 0.25]], "relaxed_in": "r²SCAN", "starting_structure": "a measured one from the Crystallography Open Database"}, "values": {"net_doping_per_cm3": [1e+18, 1e+19, 1e+20, 1e+21], "seebeck_coefficient_microvolt_per_K": {"300 K": [491, 297, 133, 49], "600 K": [606, 409, 225, 94], "900 K": [677, 480, 288, 133]}, "seebeck_coefficient_with_scattering_by_density_of_states_microvolt_per_K": {"300 K": [421, 230, 77, 25], "600 K": [526, 330, 151, 51], "900 K": [593, 396, 208, 78]}, "conductivity_over_relaxation_time_1e18_per_ohm_m_s": {"300 K": [0.05, 0.5, 4.7, 42], "600 K": [0.046, 0.46, 4.5, 42], "900 K": [0.044, 0.44, 4.4, 42]}, "fermi_level_below_the_valence_band_top_eV": {"300 K": [-0.08, -0.02, 0.07, 0.28], "600 K": [-0.22, -0.1, 0.03, 0.27], "900 K": [-0.39, -0.21, -0.02, 0.25]}, "conductivity_mass_in_electron_masses": {"300 K": [0.56, 0.57, 0.6, 0.67], "600 K": [0.61, 0.61, 0.63, 0.67], "900 K": [0.64, 0.64, 0.64, 0.67]}, "seebeck_mass_in_electron_masses": {"300 K": [0.98, 0.99, 1.1, 1.6], "600 K": [1.2, 1.2, 1.3, 1.7], "900 K": [1.4, 1.4, 1.4, 1.7]}, "highest_power_factor_over_relaxation_time_1e10_W_per_m_K2_s": {"300 K": 9.9, "600 K": 37, "900 K": 74}, "doping_at_that_power_factor_per_cm3": {"300 K": 1e+21, "600 K": 1e+21, "900 K": 1e+21}, "seebeck_coefficient_at_that_power_factor_microvolt_per_K": {"300 K": 49, "600 K": 94, "900 K": 133}, "with_a_coefficient_of_at_least_100_microvolt_per_K": {"highest_power_factor_over_relaxation_time_1e10_W_per_m_K2_s": {"300 K": 8.9, "600 K": 36}, "doping_at_that_power_factor_per_cm3": {"300 K": 2e+20, "600 K": 9e+20}, "seebeck_coefficient_at_that_power_factor_microvolt_per_K": {"300 K": 101, "600 K": 100}}, "gap_of_these_bands_eV": 1.99}, "ground_state": {"method": "r²SCAN", "program": "dft", "energy_above_hull_meV_per_atom": 0, "magnetic_order": "none"}, "notes_on_the_results": {"notes": ["The bands are r²SCAN's, corrected by a fit to HSE06's own levels at 58 k-points. Near the edges the fit misses a point that is left out of it by about 1 meV, on average.", "The bands have a gap of 1.99 eV, against a gap of 1.72 eV in r²SCAN with spin–orbit coupling.", "Within 0.3 eV of their top, the valence bands have maxima at Γ (one valley, shared by 2 bands).", "The highest power factor is sought among the dopings of 10¹⁷ to 10²¹ per cm³ that give the coefficient the carriers' own sign, and leave the Fermi level within 0.5 eV of the gap. At 300, 600 and 900 K it is still rising at one of those limits. At 300 and 600 K its coefficient is under 100 μV/K in size, so the carriers' own conduction of heat would leave a poor thermoelectric."]}, "run_times": {"this_property": ["r²SCAN+SOC single point with band energies, 5 runs (2 atoms, 6×6×6 k-mesh): from 3 s (bands at 2 k-points) to 10 s (bands at 99 k-points) on 4 vCPUs, summing to 30 s.", "Gaussian-process model of a hybrid's correction to the bands, 3 runs: 1 s each on 4 vCPUs (AMD EPYC), summing to 3 s.", "HSE06+SOC single point with band energies, 2 runs (2 atoms, 5×5×5 k-mesh, light settings): 58 s (bands at 20 k-points) and 77 s (bands at 28 k-points) on 16 vCPUs.", "BoltzTraP2, band interpolation and Boltzmann transport (2 atoms, 10 bands, 156 irreducible k-points): 20 s on 4 vCPUs (AMD EPYC).", "BoltzTraP2, band interpolation and search for valleys (2 atoms, 10 bands, 156 irreducible k-points): 40 s on 4 vCPUs (AMD EPYC).", "Together these used 42 vCPU-minutes."]}}